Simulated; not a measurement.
{"material": "amorphous Si₆₂B₃₈ oxide", "nominal_atomic_percent": {"B": 13.52, "O": 64.41, "Si": 22.06}, "how_its_cells_were_made": "The learned potential PET-MAD-S 1.6 cooled 6 melts of about 103 atoms (starting temperature 4300 to 4500 K) at 120 K/ps, with its pressure corrected to DFT's, to 45% of their starting temperature, and then to 300 K in a few ps. VASP, in r²SCAN+rVV10 without spin, then relaxed each glass's atoms and volume at 0 K. Springs kept the hot anions from pairing. So fast a quench leaves more disorder than a real glass has, and the composition may really crystallise or unmix.", "cell": "Number 4 of 6. One cell's values scatter about the glass's.", "atoms_in_the_cell": {"B": 14, "O": 65, "Si": 22}, "structure": {"method": "A learned potential's quench, last relaxed in r²SCAN+rVV10 by our DFT code.", "cubic_cell_side_angstrom": 11.275, "positions_angstrom": {"B": [[7.94, 7.56, 7.99], [8.5, 4.51, 2.22], [6.13, 1.72, 5.33], [3.43, 10.5, 6.84], [8.08, 2.37, 3.56], [6.13, 9.29, 1.45], [2.07, 2.29, 7.48], [1.89, 8.92, 3.02], [7.56, 7.51, 0.98], [1.19, 5.11, 1.38], [2.25, 5.19, 3.58], [11.16, 4.74, 4.47], [0.57, 9.62, 10.21], [3.09, 7.96, 7.16]], "O": [[0.83, 10.96, 10.16], [5.73, 0.33, 10.0], [6.88, 10.09, 0.6], [0.69, 8.41, 3.41], [3.1, 0.12, 5.86], [1.09, 8.84, 11.19], [2.78, 6.96, 6.29], [6.13, 0.43, 5.81], [10.71, 1.07, 5.67], [5.14, 6.98, 5.27], [3.56, 7.64, 8.39], [2.25, 4.92, 2.24], [3.36, 2.65, 7.74], [2.53, 8.28, 2.0], [7.22, 6.38, 0.3], [3.89, 9.64, 10.13], [10.45, 10.57, 3.15], [2.93, 9.24, 6.72], [4.21, 10.93, 7.88], [8.56, 10.88, 5.29], [11.07, 3.36, 4.48], [3.21, 7.26, 10.96], [4.96, 9.82, 1.92], [6.62, 10.99, 3.39], [3.42, 5.35, 4.23], [10.99, 9.06, 9.29], [3.23, 0.82, 10.06], [10.05, 2.63, 10.83], [5.45, 1.11, 1.36], [7.14, 2.16, 4.53], [8.32, 3.68, 3.28], [4.33, 4.85, 6.65], [8.66, 8.27, 0.64], [5.51, 2.85, 10.64], [1.57, 1.29, 4.13], [4.09, 0.62, 3.47], [5.1, 2.55, 5.64], [5.65, 7.8, 10.01], [11.02, 1.51, 1.73], [1.03, 6.32, 0.79], [8.61, 9.99, 9.85], [1.35, 1.55, 8.37], [1.3, 2.17, 10.97], [8.75, 5.85, 2.47], [8.41, 4.05, 0.95], [9.5, 8.07, 3.76], [7.67, 1.62, 0.05], [1.47, 2.71, 6.33], [2.37, 10.03, 3.64], [10.07, 5.53, 4.69], [7.97, 6.9, 9.18], [10.83, 9.66, 5.5], [7.86, 3.63, 9.69], [7.66, 6.63, 4.76], [8.91, 8.47, 7.69], [0.3, 4.09, 1.16], [9.85, 10.86, 7.65], [6.9, 7.32, 7.15], [6.58, 8.05, 1.81], [5.81, 5.26, 9.61], [6.62, 9.11, 5.23], [9.37, 10.9, 0.9], [8.74, 1.34, 2.93], [5.87, 3.19, 8.01], [1.07, 5.36, 4.25]], "Si": [[0.57, 2.09, 5.14], [8.5, 2.98, 11.03], [9.87, 0.45, 2.19], [7.01, 10.64, 4.94], [6.61, 7.53, 5.57], [4.07, 8.07, 9.86], [9.99, 10.95, 6.04], [9.61, 9.59, 8.64], [5.26, 0.03, 2.54], [6.24, 3.72, 9.47], [8.42, 9.83, 0.17], [4.3, 11.06, 9.48], [2.75, 0.18, 4.27], [10.66, 9.18, 3.96], [1.65, 1.04, 9.89], [3.9, 6.0, 5.61], [0.03, 2.61, 0.58], [1.95, 7.66, 0.62], [6.06, 1.41, 11.17], [9.04, 6.52, 3.94], [4.63, 3.31, 6.98], [6.67, 6.54, 10.08]]}}, "density": {"method": "The volume that VASP's r²SCAN+rVV10 gave after the learned potential's quench.", "known_error": "It was 4% from the measured density (root mean square) in 45 oxide glasses and dense films.", "g_per_cm3": 2.1}, "thermal_conductivity": {"method": "Calculated by the harmonic theory of Allen and Feldman, in r²SCAN+rVV10 without spin, by our plane-wave PAW DFT code. That relaxed the cell's atoms again at its volume, to 0.003 eV/Å, and found its force constants by perturbation theory, at 500 eV and Γ. They were interpolated to 4×4×4 wavevectors, with the long-ranged forces of the Born charges. A mode's diffusivity sums its couplings to the others by the heat flux, and we gave that sum's delta function a Gaussian's standard deviation of 1.7 meV, which is four spacings of the lower half of the modes. The modes have Bose–Einstein statistics, and the structure is frozen at every temperature. Anharmonicity, the long free paths of sound waves, any electrons' heat and a film's interfaces are left out.", "known_error": "It usually reads low, and it failed its check on films. For about 55 bulk oxide glasses at room temperature, it gave a median 0.8 of the measured value, and 0.65 to 1.1 for eight in ten. About a quarter of those were measured as diffusivities, which we multiplied by our own heat capacities. For 19 oxide and nitride films the median was 0.8 too, but that range was 0.5 to 1.6, and it predicted the changes between one laboratory's films no better than assuming none. In–Zn and In–Ga–Zn oxides read 0.45 to 0.75, and no oxide of Hf or Zr could be checked. Other temperatures are nearly unchecked, and the cold values can be much lower still, as Si₃N₄'s was at 100 K.", "at_300_k_w_per_m_k": 0.814, "along_x_y_and_z_at_300_k_w_per_m_k": [0.742, 0.914, 0.787], "by_temperature_w_per_m_k": {"100 K": 0.411, "150 K": 0.562, "200 K": 0.671, "250 K": 0.752, "300 K": 0.814, "400 K": 0.905, "500 K": 0.965, "600 K": 1.01}}, "dielectric_response": {"method": "Perturbation theory in r²SCAN+rVV10 by our DFT code, on a shifted 2×2×2 mesh, with the ions' part from the harmonic modes at Γ. One soft mode can dominate that part in a cell.", "known_error": "These weren't themselves checked against measurements. In 356 oxide cells both constants were a median 2% above those of a method in VASP, whose static constant erred by about 25% against measured oxides. That one was 1.6 to 1.8 times too high for five of nine films with much La or Zr, and only 0.4 to 0.6 of the four highest measured constants, those of Nb₂O₅, SrTa₂O₆, LaLuO₃ and a bismuth borate.", "electronic_dielectric_constant": 2.14, "static_dielectric_constant": 3.69, "mean_born_charges_e": {"B": 2.26, "O": -1.6, "Si": 3.28}}, "run_times": ["r²SCAN+rVV10 relaxation, perturbation theory with a field and Allen–Feldman sums in our DFT code (101 atoms): 458 s on 16 vCPUs (AMD EPYC)."]}